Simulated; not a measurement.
{"formula": "Fr2TlInF6", "space_group": "Fm-3m", "property": "refractive index and optical absorption", "method": {"name": "r²SCAN by independent particles, moved to HSE06's gap, without excitons, local fields, phonons or spin–orbit coupling", "program": "dft", "known_error": "In our tests on 54 crystals with direct gaps over 1.2 eV, it missed the refractive index measured below the gap by 3% on average, while Abbe numbers were about a quarter too high, and absorption near the edge was often only half the measured."}, "notes": ["The onsets rest on HSE06's gap, which is too narrow in such halides, and leave out excitons, which lower a real edge and so take back part of that error. In our tests on five, that gap lay from 1.5 eV under the measured edge of absorption to 0.3 above it.", "In our tests on five halides of Tl or Pb, HSE06's gap with the coupling was 0.4 to 1.0 eV narrower than the measured one.", "The remaining notes are on the crystal's structure and ground state.", "Nearly all the compounds of Fr from which the hull is built are copies of like elements' compounds, so a missing competing phase is likelier than usual.", "Without spin–orbit coupling, the gap in r²SCAN of a halide of Tl or Pb is typically about 10% too narrow.", "With spin–orbit coupling a gap in r²SCAN is usually too narrow, so it needn't be nearer the real one than the gap without."], "caution": "Some of these results are doubtful; see the notes after them.", "values": {"refractive_index_at_long_wavelengths": 1.65, "electronic_permittivity": 2.71, "refractive_index_at_589_nm": 1.67, "abbe_number": 42, "onset_of_direct_absorption_at_1_per_μm_eV": 5.93, "onset_above_band_gap_eV": 0.51, "onset_of_direct_absorption_at_10_per_μm_eV": 5.93, "direct_absorption_at_589_nm_per_μm": 0, "efficiency_of_an_ideal_solar_cell_0.5_μm_thick_by_direct_absorption_percent": 0.0}, "structure": {"cell": {"a": 9.521}, "sites": [["Fr", "8c", 0.25, 0.25, 0.25], ["Tl", "4a", 0, 0, 0], ["In", "4b", 0.5, 0.5, 0.5], ["F", "24e", 0.2811, 0, 0]], "relaxed_in": "r²SCAN", "starting_structure": "a guess, made by putting other elements into another crystal's structure, with its cell estimated from like compounds, by learned potentials and a fit to DFT's volumes"}, "ground_state": {"method": "r²SCAN", "program": "dft", "energy_above_hull_meV_per_atom": 0, "magnetic_order": "none"}, "notes_on_the_results": {"notes": ["Every transition is moved up by 0.69 eV, which makes the least direct gap 5.93 eV, as in HSE06. The band gap in HSE06 is 5.41 eV, and without phonons nothing is absorbed between the two.", "The transition across r²SCAN's least direct gap, at L, is allowed: its Kane energy 2|p|²/m is 3.21 eV, as a mean over polarisations.", "Up to 13 eV, the mean ε₂, smoothed by 0.1 eV, has peaks of 4.0 at 6.1 eV, 2.8 at 7.5 eV, 1.7 at 9.0 eV and 3.3 at 12.4 eV.", "Spin–orbit coupling, which is left out, narrows the least direct gap by 0.14 eV, and may move the onsets by as much."]}, "run_times": {"this_property": ["HSE06 single point with band energies, 2 runs (10 atoms, 3×3×3 k-mesh): 16 s (bands at 4 k-points) and 19 s (bands at 1 k-point) on 16 vCPUs (Intel Xeon).", "r²SCAN single point with independent-particle optics, 2 runs (10 atoms, 5×5×5 k-mesh): 21 s (1 k-point for the optics, 25 empty bands) and 1.9 min (42 empty bands, k·p interpolation between the k-points) on 4 vCPUs (Intel Xeon).", "Together these used 18 vCPU-minutes."]}}